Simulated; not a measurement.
{"formula": "Ca2IrGa6", "space_group": "C2/m", "property": "relaxed structure and formation energy", "method": {"name": "r²SCAN", "program": "dft", "known_error": "On alloys and other crystals with few anions or none in our tests, it missed measured formation enthalpies by 0.05 eV per atom and volumes by 1.5% on average. Its competing phases and elements may have used any of our builds. Put on one zero, their energies agreed within 0.13 meV per atom in nine of ten, but about one magnetic run in fifty ended in another state."}, "notes": ["A learned potential took the relaxation's first steps, and DFT finished it. No distortion of lower symmetry was looked for, except any that an order of spins or orbitals brings, so the crystal may be unstable against one.", "The values with spin–orbit coupling rest on a further run, with no atom moved. All the others leave it out.", "The hull is built from a list of measured and predicted phases of these elements, in the same method. Most of those were relaxed by a learned potential and then loosely by DFT, which in a few left the potential's cell as it was.", "In our tests the cohesive energies of 22 transition metals missed by 0.4 eV per atom on average, and a compound carries its elements' errors in proportion.", "The states at the Fermi level are averaged over about 0.1 eV.", "A label such as Ga1 counts that element's sites, in the structure's order.", "The formation energy is relative to fcc Ca, fcc Ir and α-Ga.", "Our list of phases has no other structure of this formula, so none was compared."], "structure": {"cell": {"a": 10.078, "b": 5.736, "c": 6.025, "beta": 105.99}, "sites": [["Ca", "4i", 0.352, 0, 0.1439], ["Ir", "2a", 0, 0, 0], ["Ga", "4i", 0.1193, 0, 0.6823], ["Ga", "8j", 0.131, 0.2719, 0.3313]], "relaxed_in": "r²SCAN", "before_relaxation": {"source": "a calculated one from the Alexandria database", "space_group": "C2/m", "cell": {"a": 10.277, "b": 5.838, "c": 5.993, "beta": 105.88}, "sites": [["Ca", "4i", 0.3529, 0, 0.1497], ["Ir", "2a", 0, 0, 0], ["Ga", "4i", 0.1226, 0, 0.6844], ["Ga", "8j", 0.1299, 0.273, 0.3298]]}}, "values": {"formation_energy_eV_per_atom": -0.533, "energy_above_hull_meV_per_atom": 65, "cohesive_energy_eV_per_atom": 3.68, "band_gap_eV": 0.0, "states_at_fermi_level_per_eV_per_atom": 0.25, "unenhanced_sommerfeld_coefficient_mJ_per_K2_per_mol_of_atoms": 0.6, "density_g_per_cm3": 6.85, "volume_Å3_per_atom": 18.6, "magnetic_order": "none", "formation_energy_with_spin_orbit_eV_per_atom": -0.531, "band_gap_with_spin_orbit_eV": 0.0, "states_at_fermi_level_with_spin_orbit_per_eV_per_atom": 0.26, "dimensions_of_bonding": 3, "is_polar": false, "nearest_neighbours_Å": {"Ir–Ga": 2.53, "Ca–Ga": 3.02}, "neighbours": {"Ca": "11 Ga at 3.02 to 3.38 Å, 3 Ir (1 at 3.41 and 2 at 3.45 Å) and 2 Ca at 3.67 Å", "Ir": "6 Ga (2 at 2.53 and 4 at 2.59 Å) and 6 Ca (2 at 3.41 and 4 at 3.45 Å)", "Ga1": "1 Ir at 2.53 Å, 7 Ga at 2.66 to 2.95 Å and 3 Ca (2 at 3.04 and 1 at 3.11 Å)", "Ga2": "1 Ir at 2.59 Å, 6 Ga at 2.62 to 3.12 Å and 4 Ca at 3.02 to 3.38 Å"}, "lowest_mixture_of_other_formulas": [{"formula": "Ca2Ir3Ga9", "space_group": "Cmcm", "share_of_atoms": 0.518, "formation_energy_eV_per_atom": -0.627, "structure_is_by_analogy": true}, {"formula": "CaGa2", "space_group": "P6_3/mmc", "share_of_atoms": 0.389, "formation_energy_eV_per_atom": -0.601, "structure_is_from": "the Materials Project"}, {"formula": "CaGa4", "space_group": "I4/mmm", "share_of_atoms": 0.093, "formation_energy_eV_per_atom": -0.422, "structure_is_from": "the Materials Project"}], "energy_above_that_mixture_meV_per_atom": 65}, "notes_on_the_results": {"notes": ["No lower state came from starting with parallel or opposed spins."]}, "run_times": {"relaxation_and_ground_state": ["The learned potential PET-MAD, first guess at the structure, which DFT may not use (9 atoms): 13 s on 4 vCPUs (AMD EPYC).", "r²SCAN single point, 7 runs (9 atoms): from 10 s (180 k-points, light settings) to 21 s (180 k-points, spin-polarised, light settings) on 4 vCPUs, summing to 1.9 min.", "r²SCAN single point, 6 runs: from 12 s (18 atoms, 100 k-points, spin-polarised, light settings) to 17 s (18 atoms, 90 k-points, spin-polarised, light settings) on 16 vCPUs (AMD EPYC), summing to 84 s.", "r²SCAN relaxation, 2 runs (9 atoms): 14 s (245 k-points, 6 steps) and 16 s (540 k-points, 4 steps) on 16 vCPUs (AMD EPYC).", "r²SCAN single point with band energies (9 atoms, 288 k-points, bands at 375 k-points): 15 s on 16 vCPUs (AMD EPYC).", "r²SCAN single point with density of states (9 atoms, 100 k-points, 800-point k-mesh for the density of states): 11 s on 16 vCPUs (AMD EPYC).", "r²SCAN+SOC single point with density of states (9 atoms, 100 k-points, 800-point k-mesh for the density of states): 35 s on 16 vCPUs (AMD EPYC).", "Together these used 55 vCPU-minutes."]}}